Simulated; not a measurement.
{"formula": "Bi11O16(PO4)", "space_group": "P1", "property": "relaxed structure and formation energy", "method": {"name": "r²SCAN", "program": "dft", "known_error": "On oxides and halides in our tests, it missed measured formation enthalpies by 0.07 eV per atom and volumes by 1% on average. Its competing phases and elements may have used any of our builds. Put on one zero, their energies agreed within 0.13 meV per atom in nine of ten, but about one magnetic run in fifty ended in another state."}, "notes": ["DFT took every step of the relaxation. No distortion of lower symmetry was looked for, except any that an order of spins or orbitals brings, so the crystal may be unstable against one.", "The values with spin–orbit coupling rest on a further run, with no atom moved. All the others leave it out. In our tests on four compounds of Pb, formation energies lay 0.12 eV per atom below measured enthalpies on average without the coupling, and 0.03 below with it.", "The hull is built from a list of measured and predicted phases of these elements, in the same method. Most of those were relaxed by a learned potential and then loosely by DFT, which in a few left the potential's cell as it was.", "Without spin–orbit coupling, which lowers free atoms of Tl, Pb, Bi and Po, the cohesive energy is too high.", "A label such as Bi1 counts that element's sites, in the structure's order.", "The formation energy is relative to rhombohedral Bi, black P (measured enthalpies usually start from red P or else from white P, which lies higher) and O₂ molecules.", "The gap in r²SCAN is typically 20 to 30% too narrow, by our tests."], "caution": "Some of these results are doubtful; see the notes after them.", "structure": {"cell": {"a": 8.931, "b": 8.895, "c": 8.702, "alpha": 109.94, "beta": 109.32, "gamma": 107.7}, "sites": [["Bi", "1a", 0, 0, 0], ["Bi", "1a", -0.0294, 0.4517, 0.1477], ["Bi", "1a", 0.2989, 0.794, 0.0704], ["Bi", "1a", 0.3841, 0.1803, 0.5112], ["Bi", "1a", 0.4128, 0.4493, 0.2711], ["Bi", "1a", 0.4685, 0.1382, 0.8995], ["Bi", "1a", 0.632, 0.9368, 0.5653], ["Bi", "1a", 0.6336, 0.632, 0.9285], ["Bi", "1a", 0.7802, 0.1137, 0.2935], ["Bi", "1a", 0.8839, 0.5546, 0.6445], ["Bi", "1a", 0.935, 0.8006, 0.4237], ["P", "1a", 0.1592, 0.2989, 0.7527], ["O", "1a", 0.1708, 0.2305, 0.5638], ["O", "1a", 0.1401, 0.7916, 0.8263], ["O", "1a", 0.1989, 0.1814, 0.8401], ["O", "1a", 0.1367, 0.3125, 0.1983], ["O", "1a", 0.2302, 0.0268, 0.2115], ["O", "1a", 0.2985, 0.5001, 0.8931], ["O", "1a", 0.3574, 0.9814, 0.6026], ["O", "1a", 0.3976, 0.6869, 0.3682], ["O", "1a", 0.497, 0.4245, 0.5189], ["O", "1a", 0.5144, 0.9451, 0.053], ["O", "1a", 0.5538, 0.0882, 0.4372], ["O", "1a", 0.5559, 0.336, 0.8014], ["O", "1a", 0.7209, 0.8975, 0.3625], ["O", "1a", 0.7474, 0.5858, 0.1489], ["O", "1a", 0.78, 0.7114, 0.5453], ["O", "1a", 0.7567, 0.1936, 0.023], ["O", "1a", 0.8691, 0.6828, 0.8964], ["O", "1a", 0.8655, 0.9461, 0.1493], ["O", "1a", 0.9683, 0.2717, 0.6962], ["O", "1a", 0.9771, 0.5529, 0.4062]], "relaxed_in": "r²SCAN", "before_relaxation": {"source": "a calculated one from the Materials Project", "space_group": "P1", "cell": {"a": 8.81, "b": 8.954, "c": 8.971, "alpha": 109.78, "beta": 110.49, "gamma": 107.71}, "sites": [["Bi", "1a", 0, 0, 0], ["Bi", "1a", 0.001, 0.4521, 0.1703], ["Bi", "1a", 0.3085, 0.7996, 0.0837], ["Bi", "1a", 0.3615, 0.1597, 0.5043], ["Bi", "1a", 0.4477, 0.4457, 0.2909], ["Bi", "1a", 0.4897, 0.1253, 0.922], ["Bi", "1a", 0.6233, 0.9264, 0.5818], ["Bi", "1a", 0.6407, 0.6043, 0.9449], ["Bi", "1a", 0.8151, 0.1039, 0.3178], ["Bi", "1a", 0.8696, 0.5156, 0.6567], ["Bi", "1a", 0.958, 0.791, 0.463], ["P", "1a", 0.1522, 0.2955, 0.7987], ["O", "1a", 0.1375, 0.2602, 0.6093], ["O", "1a", 0.143, 0.7453, 0.8071], ["O", "1a", 0.1481, 0.1276, 0.8201], ["O", "1a", 0.1524, 0.2977, 0.2082], ["O", "1a", 0.2661, 0.0396, 0.1663], ["O", "1a", 0.3338, 0.4687, 0.9596], ["O", "1a", 0.3894, 0.9518, 0.6419], ["O", "1a", 0.3931, 0.6663, 0.3672], ["O", "1a", 0.5207, 0.4178, 0.5383], ["O", "1a", 0.5371, 0.9321, 0.0603], ["O", "1a", 0.5401, 0.0594, 0.4362], ["O", "1a", 0.557, 0.3153, 0.8057], ["O", "1a", 0.7523, 0.8997, 0.3976], ["O", "1a", 0.7711, 0.5756, 0.1747], ["O", "1a", 0.7751, 0.6803, 0.5491], ["O", "1a", 0.7792, 0.1816, 0.0331], ["O", "1a", 0.8856, 0.6663, 0.9121], ["O", "1a", 0.9174, 0.9476, 0.1886], ["O", "1a", 0.9829, 0.3182, 0.7994], ["O", "1a", 0.9866, 0.5293, 0.421]]}}, "values": {"formation_energy_eV_per_atom": -1.35, "energy_above_hull_meV_per_atom": 65, "cohesive_energy_eV_per_atom": 4.02, "band_gap_eV": 1.51, "gap_is_direct": false, "least_direct_gap_eV": 1.56, "density_g_per_cm3": 8.13, "volume_Å3_per_atom": 16.92, "magnetic_order": "none", "kind_of_order_is_decided_in_this_method": false, "formation_energy_with_spin_orbit_eV_per_atom": -1.204, "band_gap_with_spin_orbit_eV": 1.48, "least_direct_gap_with_spin_orbit_eV": 1.55, "dimensions_of_bonding": 3, "is_polar": true, "nearest_neighbours_Å": {"P–O": 1.52, "Bi–O": 2.06}, "neighbours": {"Bi1": "6 O (4 at 2.11 to 2.39 and 2 at 2.83 to 3.02 Å) [1 more O at 3.17 Å]", "Bi2": "4 O (2 at 2.09, 1 at 2.23 and 1 at 2.62 Å) [BiO₄, all to one side, with angles of 68 to 164°]", "Bi3": "5 O (2 at 2.07 to 2.12 and 3 at 2.39 to 2.84 Å, the nearest two 85° apart) [1 more O at 3.01 Å]", "Bi4": "6 O at 2.06 to 2.23 Å [BiO₆ octahedron, angles 76 to 105°]", "Bi5": "4 O (3 at 2.06 to 2.15 and 1 at 2.87 Å) [BiO₃ trigonal pyramid; 1 more O at 3.13 Å]", "Bi6": "5 O at 2.15 to 2.56 Å", "Bi7": "6 O (3 at 2.11 to 2.15 and 3 at 2.70 to 3.03 Å) [distorted BiO₃ trigonal pyramid; 1 more O at 3.41 Å]", "Bi8": "6 O at 2.09 to 2.98 Å [1 more O at 3.25 Å]", "Bi9": "6 O (3 at 2.10 to 2.17 and 3 at 2.64 to 2.90 Å) [BiO₃ trigonal pyramid; 1 more O at 3.08 Å]", "Bi10": "6 O (3 at 2.14 to 2.17, 1 at 2.47 and 2 at 2.95 to 2.97 Å)", "Bi11": "4 O (1 at 2.11, 1 at 2.13 and 2 at 2.31 Å) [BiO₄, all to one side, with angles of 74 to 144°]", "P": "4 O at 1.52 to 1.60 Å", "O1": "1 P at 1.60 Å and 1 Bi at 2.23 Å (P–O–Bi 130°)", "O2": "3 Bi (1 at 2.12, 1 at 2.14 and 1 at 2.83 Å, the nearest two 114° apart)", "O3": "1 P at 1.54 Å and 2 Bi at 2.47 and 3.02 Å", "O4, O5 and O17": "3 Bi at 2.14 to 2.39 Å", "O6": "1 P at 1.55 Å and 2 Bi at 2.54 and 2.73 Å", "O7 and O16": "3 Bi (2 at 2.09 to 2.25 and 1 at 2.64 to 2.70 Å, the nearest two 104 to 122° apart)", "O8": "2 Bi at 2.06 and 2.11 Å (121° apart)", "O9": "4 Bi (2 at 2.06 to 2.15 and 2 at 2.95 to 2.98 Å, the nearest two 122° apart)", "O10 and O14": "3 Bi (2 at 2.07 to 2.16 and 1 at 2.56 to 2.62 Å, the nearest two 121 to 122° apart)", "O11 and O15": "4 Bi (2 at 2.10 to 2.15 and 2 at 2.70 to 2.87 Å, the nearest two 105 to 114° apart)", "O12 and O13": "3 Bi at 2.10 to 2.31 Å", "O18": "3 Bi (1 at 2.10, 1 at 2.11 and 1 at 2.44 Å, the nearest two 126° apart)", "O19": "1 P at 1.52 Å and 3 Bi (1 at 2.90, 1 at 2.97 and 1 at 3.03 Å)", "O20": "3 Bi (1 at 2.09, 1 at 2.31 and 1 at 2.47 Å)"}, "shortest_distances_of_other_pairs_Å": {"Bi–Bi": 3.39}, "lowest_mixture_of_other_formulas": [{"formula": "Bi24O33(PO4)2", "space_group": "P222", "share_of_atoms": 0.465, "formation_energy_eV_per_atom": -1.444, "structure_is_by_analogy": true}, {"formula": "Bi4O7", "space_group": "P-1", "share_of_atoms": 0.344, "formation_energy_eV_per_atom": -1.197, "structure_is_from": "the Materials Project"}, {"formula": "Bi3O3(PO4)", "space_group": "C2/m", "share_of_atoms": 0.191, "formation_energy_eV_per_atom": -1.736, "structure_is_by_analogy": true}], "energy_above_that_mixture_meV_per_atom": 65}, "notes_on_the_results": {"notes": ["The crystal's relaxation moved far from the starting structure.", "Through its 4 to 6 O, each Bi shares a face with 0 to 1 Bi, edges with 1 to 4 Bi, and corners with 3 to 6 Bi (Bi–O–Bi 77 to 158°) and 0 to 1 P. Through its 4 O, P shares corners with 8 Bi.", "Started from a learned potential's guess instead, DFT ends with 17 of the 32 atoms over 0.15 Å from the places that are given, by up to 0.62 Å for O, in a cell that is strained by up to 3%, and with other spins. That is 490 meV higher for all 32 atoms together, or 15 meV per atom.", "Another structure of this formula, one from the Materials Project in space group P1 too but with its atoms arranged differently, lies 15 meV per atom above the crystal.", "A rougher run with a net moment of 2 μB held in the primitive cell lay 19.3 meV per atom lower, so a state with moments probably lies lower. In the run that had moments, the largest on an atom was 0.78 μB.", "This is the lowest state found from 14 collinear starts. With the two compared states relaxed and with the full k-points, this state lies 432 meV per magnetic atom below parallel spins. The atoms that count as magnetic here are 5% of the O.", "The band gap is indirect, from a point near k = (0.1, −0.37, 0.57) to a point near k = (0.42, 0.4, −0.38). At their nearest, the two edges' k-points lie 0.26 Å⁻¹ apart. The least direct gap lies at the zone-boundary point k = (0, 0.5, 0). Here k is in the reciprocal axes of the conventional cell."]}, "run_times": {"relaxation_and_ground_state": ["The learned potential PET-MAD, first guess at the structure, which DFT may not use (32 atoms): 20 s on 4 vCPUs (AMD EPYC).", "r²SCAN single point, 83 runs: from 14 s (32 atoms, 3×3×3 k-mesh, light settings) to 2.7 min (64 atoms, 48 k-points, spin-polarised) on 16 vCPUs, summing to 55 min.", "r²SCAN relaxation, 7 runs: from 86 s (32 atoms, 3×3×3 k-mesh, spin-polarised, 9 steps) to 4.5 min (32 atoms, 96 k-points, spin-polarised, 13 steps) on 16 vCPUs (AMD EPYC), summing to 18 min.", "r²SCAN single point with band energies, 3 runs (32 atoms, 3×3×3 k-mesh): from 19 s (bands at 15 k-points) to 71 s (bands at 94 k-points) on 16 vCPUs (AMD EPYC), summing to 2.3 min.", "r²SCAN+SOC single point with band energies (32 atoms, 18 k-points, bands at 14 k-points): 72 s on 16 vCPUs (AMD EPYC).", "Together these used 21 vCPU-hours."]}}